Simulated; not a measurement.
{"material": "amorphous La₅₉Si₃₀Al₁₁ oxide", "nominal_atomic_percent": {"Al": 4.15, "La": 22.26, "O": 62.26, "Si": 11.32}, "how_its_cells_were_made": "The learned potential PET-MAD-S 1.6 cooled 6 melts of about 98 atoms (starting temperature 3500 to 4400 K) at 77 to 97 K/ps, with its pressure corrected to DFT's, to 45% of their starting temperature, and then to 300 K in a few ps. VASP, in r²SCAN+rVV10 without spin, then relaxed each glass's atoms and volume at 0 K. Springs kept the hot anions from pairing. So fast a quench leaves more disorder than a real glass has, and the composition may really crystallise or unmix.", "cell": "Number 2 of 6. One cell's values scatter about the glass's.", "atoms_in_the_cell": {"Al": 4, "La": 22, "O": 61, "Si": 11}, "structure": {"method": "A learned potential's quench, last relaxed in r²SCAN+rVV10 by our DFT code.", "cubic_cell_side_angstrom": 11.351, "positions_angstrom": {"Al": [[0.91, 7.46, 7.02], [1.07, 1.8, 9.95], [9.11, 3.09, 10.42], [5.59, 5.8, 9.53]], "La": [[8.0, 2.06, 2.35], [10.03, 0.39, 8.08], [0.06, 3.57, 1.28], [3.76, 0.89, 4.49], [6.97, 6.22, 6.24], [8.24, 8.85, 10.16], [6.89, 2.16, 7.46], [3.2, 8.29, 4.11], [5.28, 4.38, 3.48], [8.21, 5.95, 1.54], [10.92, 3.91, 7.63], [11.33, 7.81, 1.33], [3.49, 5.2, 6.55], [11.13, 0.43, 4.0], [6.61, 10.13, 5.95], [1.45, 9.18, 9.82], [3.77, 6.35, 0.96], [10.58, 11.29, 0.34], [11.3, 6.02, 4.23], [5.73, 9.95, 1.8], [4.56, 2.35, 0.7], [3.66, 0.58, 8.26]], "O": [[7.64, 2.29, 9.95], [1.41, 1.36, 0.48], [1.48, 10.07, 0.79], [8.4, 11.2, 10.22], [8.01, 8.76, 1.3], [5.58, 5.53, 7.83], [2.07, 6.93, 5.87], [4.8, 4.33, 10.26], [7.88, 4.3, 3.36], [7.9, 0.15, 7.04], [4.14, 3.11, 7.91], [10.58, 2.09, 10.4], [6.71, 0.84, 0.63], [8.18, 8.22, 6.12], [2.69, 11.0, 6.38], [10.61, 9.18, 10.84], [1.17, 4.4, 5.9], [5.96, 9.33, 10.78], [10.63, 5.62, 2.01], [9.34, 7.64, 3.19], [3.33, 3.55, 4.75], [4.96, 6.3, 5.06], [9.52, 6.71, 10.82], [1.7, 7.1, 2.75], [8.79, 6.78, 8.19], [0.91, 2.29, 8.26], [7.73, 10.0, 3.59], [5.55, 2.13, 2.89], [1.42, 1.81, 5.03], [9.66, 9.24, 8.14], [6.09, 8.72, 8.2], [2.68, 5.03, 9.04], [0.95, 0.03, 9.58], [11.29, 11.11, 6.28], [9.27, 2.45, 7.54], [8.94, 2.23, 4.54], [7.02, 3.84, 5.69], [7.2, 6.07, 10.17], [0.9, 3.88, 3.43], [4.64, 7.22, 9.96], [2.89, 2.47, 10.09], [3.62, 4.12, 1.71], [5.95, 5.66, 1.7], [3.79, 0.16, 1.07], [1.89, 0.36, 2.86], [3.74, 9.67, 9.25], [5.19, 0.77, 6.43], [4.35, 8.2, 2.08], [10.26, 1.53, 2.08], [1.71, 6.85, 10.94], [9.18, 4.47, 9.32], [0.53, 4.5, 10.36], [10.65, 7.36, 6.37], [5.77, 0.73, 9.45], [10.16, 9.97, 2.4], [1.25, 9.57, 4.72], [1.25, 9.11, 7.42], [4.79, 10.19, 4.12], [9.47, 4.82, 5.48], [0.75, 6.57, 8.54], [8.9, 3.66, 0.72]], "Si": [[1.68, 3.36, 4.75], [1.36, 5.74, 9.81], [5.1, 8.79, 9.5], [1.29, 10.21, 6.19], [3.62, 3.69, 9.31], [8.75, 5.96, 9.64], [8.44, 3.74, 4.84], [9.38, 8.01, 7.17], [8.79, 9.11, 2.73], [7.08, 0.81, 10.39], [2.19, 0.1, 1.29]]}}, "density": {"method": "The volume that VASP's r²SCAN+rVV10 gave after the learned potential's quench.", "known_error": "It was 4% from the measured density (root mean square) in 45 oxide glasses and dense films.", "g_per_cm3": 5.05}, "thermal_conductivity": {"method": "Calculated by the harmonic theory of Allen and Feldman, in r²SCAN+rVV10 without spin, by our plane-wave PAW DFT code. That relaxed the cell's atoms again at its volume, to 0.003 eV/Å, and found its force constants by perturbation theory, at 500 eV and Γ. They were interpolated to 4×4×4 wavevectors, with the long-ranged forces of the Born charges. A mode's diffusivity sums its couplings to the others by the heat flux, and we gave that sum's delta function a Gaussian's standard deviation of 1 meV, which is four spacings of the lower half of the modes. The modes have Bose–Einstein statistics, and the structure is frozen at every temperature. Anharmonicity, the long free paths of sound waves, any electrons' heat and a film's interfaces are left out.", "known_error": "It usually reads low, and it failed its check on films. For about 55 bulk oxide glasses at room temperature, it gave a median 0.8 of the measured value, and 0.65 to 1.1 for eight in ten. About a quarter of those were measured as diffusivities, which we multiplied by our own heat capacities. For 19 oxide and nitride films the median was 0.8 too, but that range was 0.5 to 1.6, and it predicted the changes between one laboratory's films no better than assuming none. In–Zn and In–Ga–Zn oxides read 0.45 to 0.75, and no oxide of Hf or Zr could be checked. Other temperatures are nearly unchecked, and the cold values can be much lower still, as Si₃N₄'s was at 100 K.", "at_300_k_w_per_m_k": 0.651, "along_x_y_and_z_at_300_k_w_per_m_k": [0.643, 0.707, 0.602], "by_temperature_w_per_m_k": {"100 K": 0.36, "150 K": 0.478, "200 K": 0.558, "250 K": 0.613, "300 K": 0.651, "400 K": 0.699, "500 K": 0.726, "600 K": 0.743}}, "dielectric_response": {"method": "Perturbation theory in r²SCAN+rVV10 by our DFT code, on a shifted 2×2×2 mesh, with the ions' part from the harmonic modes at Γ. One soft mode can dominate that part in a cell.", "known_error": "These weren't themselves checked against measurements. In 356 oxide cells both constants were a median 2% above those of a method in VASP, whose static constant erred by about 25% against measured oxides. That one was 1.6 to 1.8 times too high for five of nine films with much La or Zr, and only 0.4 to 0.6 of the four highest measured constants, those of Nb₂O₅, SrTa₂O₆, LaLuO₃ and a bismuth borate.", "electronic_dielectric_constant": 3.51, "static_dielectric_constant": 16.3, "mean_born_charges_e": {"Al": 2.84, "La": 3.98, "O": -2.19, "Si": 3.18}}, "run_times": ["r²SCAN+rVV10 relaxation, perturbation theory with a field and Allen–Feldman sums in our DFT code (98 atoms): 583 s on 16 vCPUs (AMD EPYC)."]}